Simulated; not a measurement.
{"formula": "RbCmTe4", "space_group": "P4/nbm", "property": "band gap", "method": {"name": "HSE06, without phonons or spin–orbit coupling, but for the values that name the coupling", "program": "dft", "known_error": "We have no test on such magnets, and in our tests on four magnetic dioxides of actinides HSE06 missed the measured gap by 0.3 eV on average."}, "notes": ["Whether the gap is direct is judged in the zone of the magnetic cell, which is twice as large as the crystal's primitive cell and folds its bands.", "That is with the moments along c, and is only an estimate, since a magnet's band edges may be other states in the two methods.", "The remaining notes are on the crystal's structure and ground state.", "Nearly all the compounds of Cm from which the hull is built are copies of like elements' compounds, so a missing competing phase is likelier than usual.", "r²SCAN+rVV10 can choose the wrong magnetic order, or give one to a crystal that really has none."], "caution": "The crystal's structure or ground state is in some doubt; see the notes after the results.", "values": {"band_gap_eV": 0.81, "gap_type": "indirect", "least_direct_gap_eV": 0.98, "band_gap_with_spin_orbit_eV": 0.73}, "structure": {"origin_choice": 2, "cell": {"a": 6.894, "c": 9.008}, "sites": [["Rb", "2a", 0.25, 0.25, 0], ["Cm", "2b", 0.25, 0.25, 0.5], ["Te", "8m", 0.1066, 0.8934, 0.2934]], "relaxed_in": "r²SCAN+rVV10", "starting_structure": "a calculated one, made by putting other elements into a structure from the Materials Project or the Crystallography Open Database, with its cell estimated from like compounds, by learned potentials and a fit to DFT's volumes"}, "ground_state": {"method": "r²SCAN+rVV10", "program": "dft", "energy_above_hull_meV_per_atom": 0, "band_gap_eV": 0.54, "band_gap_with_spin_orbit_eV": 0.46, "magnetic_order": "antiferromagnetic"}, "notes_on_the_results": {"notes": ["The gap with spin–orbit coupling is HSE06's, less the 0.08 eV that the coupling takes from the gap in r²SCAN+rVV10 on this structure.", "The coupling changes the ground state's gap by at most a third, and on average narrows its direct gaps by under a third of the least one, so the bands are taken not to be inverted by it.", "The remaining notes are on the crystal's structure and ground state.", "The ground state's band edges weren't searched for again with spin–orbit coupling, so its gap with that may be too wide."]}, "run_times": {"this_property": ["HSE06 single point with band energies, 2 runs (24 atoms, 8 k-points, bands at 4 k-points, spin-polarised): 7.6 to 8.6 min each on 32 vCPUs (AMD EPYC).", "PBEsol+U single point, 2 runs (24 atoms, 4 k-points, spin-polarised): 45 to 49 s each on 4 vCPUs (Intel Xeon).", "PBEsol+U search for the lowest filling of the orbitals (24 atoms, 4 k-points, spin-polarised, light settings): 15 s on 4 vCPUs (AMD EPYC).", "Together these used 8.8 vCPU-hours."]}}